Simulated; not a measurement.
{"material": "amorphous Ta₀.₈Y₀.₂O₂.₃ on GaN", "family": "amorphous insulators on GaN and silicon carbide", "design": {"channel": "GaN", "host": "Ta", "guest": "Y", "share": 0.2, "nitrogen": 0}, "what": "band alignment of amorphous Ta₀.₈Y₀.₂O₂.₃ on GaN(0001)", "method": "The line-up is the mean of 10 stacks in r²SCAN, and the insulator's edges are the median of 6 vibrating cells in dielectric-dependent PBE0. All were quenched with the learned potential PET-MAD. The channel's edges are HSE06's, with spin–orbit coupling. The code is our DFT code, but for the channel's lattice and spin–orbit shift and the permittivity, which are VASP's. The interfaces are abrupt, with no interlayer. A stack has a gap if r²SCAN gives it over 0.3 eV at its one k-point. The others are averaged in, and the barriers are unsound if they are the majority. The optical permittivity is from r²SCAN in VASP.", "check_against_measurements": {"summary": "Barriers for holes were compared with 18 photoemission values from three groups, mostly of simple oxides on GaN. A change of insulator within one group's values was 0.63 eV off, against 1.03 eV for predicting no change, but among the metal oxides alone it was hardly better than predicting no change. Barriers for electrons failed the same check (1.6 eV off, no better than no change), and oxynitrides, the interface's own dipole and the other properties are unchecked.", "properties": {"barrier for holes": {"bar": "missed, with an error in a change of 0.63 eV, where 0.5 was allowed and predicting no change gives 1.03", "least_change_taken_as_resolved": "0.65 eV"}}, "failed": {"barrier for electrons": "an error in a change of 1.63 eV, against a bar of 0.50 and 1.60 for predicting no change"}}, "known_limit": "Against 12 measured cases on GaN and SiC, ten of this method's conduction edges were within about 0.8 eV, as often high as low. MgO's was about 3 eV too low, and that of an oxide of Al and Ti 1.5 eV too high. So a change in the barrier for electrons between insulators was no better than predicting none.", "caveats": ["By our own rule, a cell is partly crystallised if its cations' strongest Bragg peak is over half a perfect crystal's. Glassy ones have 0.15 to 0.4 of it, and some lie between.", "The hybrid's gaps of these glasses can miss those of real films by about 2 eV either way. Silica's is 9.9 eV against a measured 8.9 (Afanas'ev and Stesmans, 2000), and MgO's barriers on GaN are 2.3 eV for holes and 0.1 for electrons, against a measured 1.2 and 2.8 (Supardan and colleagues, 2019)."], "against_photoemission": "This very pair wasn't compared. In the check's Ta₂O₅ on GaN, the insulator's conduction edge over the channel's valence edge is 0.78 eV above one group's measured value, and the barrier for holes is 0.44 eV above one group's measured value. This design may miss by another amount.", "percent_of_stacks_with_a_gap": 100.0, "channel_gap_ev": 3.154, "values": {"electron_barrier_ev": 1.321, "hole_barrier_ev": 1.093, "insulator_gap_ev": 5.568, "density_g_cm3": 7.007, "optical_permittivity": 3.989}, "standard_errors_of_sampling": {"electron_barrier_ev": 0.084, "hole_barrier_ev": 0.096, "insulator_gap_ev": 0.098, "density_g_cm3": 0.1, "optical_permittivity": 0.059}, "partly_crystallised_but_counted_with_the_rest": {"stacks": "0 of 10", "cells_of_the_glass": "0 of 6"}, "definitions": "The barrier for holes is the channel's valence edge less the insulator's, and that for electrons is the insulator's conduction edge less the channel's. By our own rule, the glass's valence edge passes over one filled level for every 20 anions, which in oxides usually puts it 0.2 to 0.7 eV under the highest, and with nitrogen can put it further. Its conduction edge passes over up to as many empty levels that are spread over fewer than ten atoms.", "run_times": ["r²SCAN and HSE06 on the channel's crystal in our DFT code (4 atoms): 11 s on 16 vCPUs (Intel Xeon).", "melt, quench and vibrations of the glass with PET-MAD, 6 runs (99 atoms): 1,159 to 2,492 s each on 4 vCPUs (AMD EPYC, Intel Xeon).", "r²SCAN relaxation of the glass in our DFT code, 6 runs (99 atoms): 208 to 518 s each on 16 vCPUs (AMD EPYC, Intel Xeon).", "levels of the glass in our DFT code, once with HSE06 and twice with dielectric-dependent PBE0, 6 runs (99 atoms): 199 to 825 s each on 16 vCPUs (AMD EPYC, Intel Xeon).", "melt and quench of the insulator on the channel with PET-MAD, 10 runs (276 atoms): 1,174 to 1,927 s each on 16 vCPUs (AMD EPYC).", "r²SCAN relaxation of the stack in our DFT code, 10 runs (366 atoms): 521 to 1,142 s each on 16 vCPUs (Intel Xeon)."]}